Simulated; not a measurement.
{"formula": "BiGa2OF7", "space_group": "Imm2", "property": "refractive index and optical absorption", "method": {"name": "r²SCAN by independent particles, moved to HSE06's gap, without excitons, local fields, phonons or spin–orbit coupling", "program": "dft", "known_error": "In our tests on 54 crystals with direct gaps over 1.2 eV, it missed the refractive index measured below the gap by 3% on average, while Abbe numbers were about a quarter too high, and absorption near the edge was often only half the measured."}, "notes": ["The onsets share the error of HSE06's gap. In our tests on 56 compounds of Tl, Pb or Bi, HSE06 without spin–orbit coupling missed the measured gap by 0.5 eV on average, and was usually too wide.", "Coordinates of k are in the reciprocal axes of the conventional cell.", "The remaining notes are on the crystal's structure and ground state.", "With spin–orbit coupling a gap in r²SCAN is usually too narrow, so it needn't be nearer the real one than the gap without."], "caution": "Some of these results are doubtful; see the notes after them.", "values": {"refractive_index_at_long_wavelengths": 1.61, "electronic_permittivity": 2.58, "refractive_index_at_589_nm": 1.63, "refractive_index_at_589_nm_by_polarisation": {"along a": 1.61, "along b": 1.62, "along c": 1.64}, "birefringence_at_long_wavelengths": 0.026, "birefringence_at_589_nm": 0.03, "abbe_number": 44, "onset_of_direct_absorption_at_1_per_μm_eV": 6.02, "onset_above_band_gap_eV": 0.02, "onset_of_direct_absorption_at_10_per_μm_eV": 6.13, "direct_absorption_at_589_nm_per_μm": 0, "efficiency_of_an_ideal_solar_cell_0.5_μm_thick_by_direct_absorption_percent": 0.0}, "structure": {"cell": {"a": 5.9, "b": 7.218, "c": 7.317}, "sites": [["Bi", "2a", 0, 0, 0], ["Ga", "4c", 0.2466, 0, 0.4572], ["O", "2a", 0, 0, 0.2912], ["F", "2a", 0, 0, 0.6398], ["F", "2b", 0, 0.5, 0.1263], ["F", "2b", 0, 0.5, 0.7893], ["F", "8e", 0.2498, 0.2396, 0.9799]], "relaxed_in": "r²SCAN", "starting_structure": "a calculated one, made by putting other elements into a structure from the Materials Project or the Crystallography Open Database and relaxing it with the learned potential PET-OMat"}, "ground_state": {"method": "r²SCAN", "program": "dft", "energy_above_hull_meV_per_atom": 66, "magnetic_order": "none"}, "notes_on_the_results": {"notes": ["Every transition is moved up by 0.92 eV, which makes the least direct gap 6.02 eV, as in HSE06. That is also its band gap, to within 0.02 eV.", "The transition across r²SCAN's least direct gap, at the zone-boundary point k = (0, 0.5, 0.5), is allowed: its Kane energy 2|p|²/m is 2.28 eV, as a mean over polarisations (0.00 along a, 3.6 along b and 3.3 along c).", "The polarisations' onsets lie close together: their spread, from where one reaches 1 per μm to where all do, is 0.01 eV.", "Up to 13 eV, the mean ε₂, smoothed, has peaks of 2.2 at 6.9 eV, 3.7 at 8.2 eV, 2.2 at 10.0 eV and 1.2 at 12.5 eV.", "Spin–orbit coupling, which is left out, narrows the least direct gap by 0.64 eV, and may move the onsets by as much.", "The remaining notes are on the crystal's structure and ground state.", "Without spin–orbit coupling, a wide gap in r²SCAN of an oxide of Bi is typically within about 10% of the measured edge of absorption."]}, "run_times": {"this_property": ["HSE06 single point with band energies (11 atoms, 45 k-points, bands at 10 k-points): 26 s on 16 vCPUs (AMD EPYC).", "r²SCAN single point with independent-particle optics, 2 runs (11 atoms, 96 k-points): 20 s (1 k-point for the optics, 22 empty bands) and 3.7 min (34 empty bands) on 4 vCPUs (AMD EPYC).", "Together these used 23 vCPU-minutes."]}}